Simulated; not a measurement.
{"material": "amorphous Sn₅₂Ga₂₄Zn₂₄ oxide", "nominal_atomic_percent": {"Ga": 9.09, "O": 62.12, "Sn": 19.7, "Zn": 9.09}, "how_its_cells_were_made": "The learned potential PET-MAD-S 1.6 cooled 6 melts of about 100 atoms (starting temperature 3000 to 3800 K) at 67 to 83 K/ps, with its pressure corrected to DFT's, to 45% of their starting temperature, and then to 300 K in a few ps. VASP, in r²SCAN+rVV10 without spin, then relaxed each glass's atoms and volume at 0 K. Springs kept the hot anions from pairing. So fast a quench leaves more disorder than a real glass has, and the composition may really crystallise or unmix.", "cell": "Number 1 of 6. One cell's values scatter about the glass's.", "atoms_in_the_cell": {"Ga": 10, "O": 64, "Sn": 20, "Zn": 9}, "structure": {"method": "A learned potential's quench, last relaxed in r²SCAN+rVV10 by our DFT code.", "cubic_cell_side_angstrom": 10.824, "positions_angstrom": {"Ga": [[10.14, 4.74, 3.73], [1.43, 10.61, 5.29], [7.59, 6.63, 4.69], [10.64, 10.57, 2.55], [7.77, 9.38, 2.37], [0.31, 6.44, 1.12], [7.13, 0.24, 5.31], [2.05, 7.03, 9.39], [6.19, 10.57, 7.87], [1.02, 3.5, 8.79]], "O": [[8.91, 9.24, 0.52], [9.65, 0.95, 1.57], [1.15, 8.82, 4.77], [2.81, 7.95, 7.96], [6.38, 5.35, 4.07], [9.97, 0.63, 9.63], [7.47, 8.07, 9.1], [7.64, 4.74, 9.23], [9.03, 6.31, 3.37], [7.42, 4.51, 1.27], [8.68, 2.85, 7.73], [5.97, 7.02, 0.63], [6.53, 10.32, 3.79], [2.91, 3.57, 6.98], [5.05, 9.18, 8.07], [5.15, 3.18, 5.07], [2.73, 3.1, 9.72], [4.44, 4.89, 2.35], [0.34, 5.91, 4.83], [1.5, 10.27, 9.53], [6.92, 10.65, 1.27], [5.43, 3.21, 7.91], [4.25, 2.06, 1.69], [3.69, 10.57, 2.71], [2.13, 5.59, 0.77], [8.99, 7.77, 5.45], [1.88, 1.71, 0.92], [5.04, 6.1, 8.19], [3.99, 0.95, 8.42], [9.4, 6.68, 8.1], [1.95, 10.35, 7.02], [4.13, 8.4, 5.22], [1.02, 9.91, 1.33], [0.26, 3.32, 5.06], [4.71, 4.86, 10.56], [6.96, 7.86, 3.1], [9.85, 9.1, 8.27], [0.5, 7.4, 10.27], [3.73, 7.85, 2.51], [6.59, 2.44, 2.79], [2.97, 1.19, 5.1], [9.42, 9.43, 3.29], [2.13, 3.41, 3.02], [8.89, 3.46, 3.56], [3.19, 7.83, 10.7], [6.61, 7.36, 6.26], [8.23, 2.41, 10.76], [10.42, 0.23, 6.08], [7.09, 0.66, 9.13], [0.84, 7.45, 2.52], [5.59, 2.42, 10.5], [2.19, 5.36, 8.67], [0.56, 1.96, 7.78], [7.63, 10.05, 6.77], [0.11, 4.51, 7.44], [3.08, 5.85, 5.3], [0.95, 0.64, 3.67], [5.65, 0.7, 6.37], [9.23, 6.41, 0.48], [8.09, 1.8, 5.33], [0.11, 3.76, 10.37], [8.22, 4.88, 5.79], [10.71, 4.7, 1.94], [3.86, 10.38, 10.66]], "Sn": [[4.65, 7.53, 6.89], [4.11, 6.38, 1.04], [10.41, 7.75, 4.05], [3.99, 4.45, 8.7], [9.95, 2.17, 6.23], [2.89, 9.3, 1.31], [1.51, 4.7, 5.93], [3.19, 9.88, 8.57], [7.05, 2.73, 9.1], [5.64, 3.64, 1.34], [0.19, 10.73, 8.06], [4.21, 2.06, 6.5], [8.28, 8.22, 7.22], [2.7, 1.52, 3.08], [3.75, 1.54, 10.5], [7.13, 3.51, 4.55], [8.92, 4.87, 7.62], [8.37, 0.32, 10.77], [1.47, 3.73, 1.14], [9.38, 7.89, 9.92]], "Zn": [[6.39, 6.49, 9.66], [2.58, 7.56, 4.26], [9.05, 4.42, 0.08], [7.52, 6.39, 1.78], [8.48, 2.52, 1.97], [4.45, 4.89, 4.3], [5.28, 8.68, 3.73], [0.57, 0.58, 0.08], [5.61, 0.69, 2.43]]}}, "density": {"method": "The volume that VASP's r²SCAN+rVV10 gave after the learned potential's quench.", "known_error": "It was 4% from the measured density (root mean square) in 45 oxide glasses and dense films.", "g_per_cm3": 6.13}, "thermal_conductivity": {"method": "Calculated by the harmonic theory of Allen and Feldman, in r²SCAN+rVV10 without spin, by our plane-wave PAW DFT code. That relaxed the cell's atoms again at its volume, to 0.003 eV/Å, and found its force constants by perturbation theory, at 500 eV and Γ. They were interpolated to 4×4×4 wavevectors, with the long-ranged forces of the Born charges. A mode's diffusivity sums its couplings to the others by the heat flux, and we gave that sum's delta function a Gaussian's standard deviation of 1 meV, which is four spacings of the lower half of the modes. The modes have Bose–Einstein statistics, and the structure is frozen at every temperature. Anharmonicity, the long free paths of sound waves, any electrons' heat and a film's interfaces are left out.", "known_error": "It usually reads low, and it failed its check on films. For about 55 bulk oxide glasses at room temperature, it gave a median 0.8 of the measured value, and 0.65 to 1.1 for eight in ten. About a quarter of those were measured as diffusivities, which we multiplied by our own heat capacities. For 19 oxide and nitride films the median was 0.8 too, but that range was 0.5 to 1.6, and it predicted the changes between one laboratory's films no better than assuming none. In–Zn and In–Ga–Zn oxides read 0.45 to 0.75, and no oxide of Hf or Zr could be checked. Other temperatures are nearly unchecked, and the cold values can be much lower still, as Si₃N₄'s was at 100 K.", "at_300_k_w_per_m_k": 0.84, "along_x_y_and_z_at_300_k_w_per_m_k": [0.841, 0.845, 0.834], "by_temperature_w_per_m_k": {"100 K": 0.458, "150 K": 0.613, "200 K": 0.718, "250 K": 0.79, "300 K": 0.84, "400 K": 0.901, "500 K": 0.935, "600 K": 0.955}}, "dielectric_response": {"method": "Perturbation theory in r²SCAN+rVV10 by our DFT code, on a shifted 2×2×2 mesh, with the ions' part from the harmonic modes at Γ. One soft mode can dominate that part in a cell.", "known_error": "These weren't themselves checked against measurements. In 356 oxide cells both constants were a median 2% above those of a method in VASP, whose static constant erred by about 25% against measured oxides. That one was 1.6 to 1.8 times too high for five of nine films with much La or Zr, and only 0.4 to 0.6 of the four highest measured constants, those of Nb₂O₅, SrTa₂O₆, LaLuO₃ and a bismuth borate.", "electronic_dielectric_constant": 4.13, "static_dielectric_constant": 13.5, "mean_born_charges_e": {"Ga": 3.07, "O": -2.05, "Sn": 4.03, "Zn": 2.24}}, "run_times": ["r²SCAN+rVV10 relaxation, perturbation theory with a field and Allen–Feldman sums in our DFT code (103 atoms): 710 s on 16 vCPUs (AMD EPYC)."]}